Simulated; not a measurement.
{"formula": "Y7RuS5", "space_group": "Cmc2_1", "property": "orbital make-up of the electronic states", "method": {"name": "r²SCAN, with Löwdin's projections of the states", "program": "our DFT code", "known_error": "In our tests on 61 crystals, our DFT code and VASP agreed within 0.05 eV on a centre and 1 point on a share nine times in ten, but another choice of orbitals often changes a share by 10 to 60% of itself, and typically moves a centre by 0.1 eV, or by 0.3 for an early metal's d and 0.7 for a metal's p."}, "notes": ["Our DFT code projects the states on free atoms' orbitals, made orthogonal by Löwdin's method, and our own script averages over energy, so counts and shares are approximate.", "A shell's centre is the mean energy of the middle 80% of its filled states, over all its element's atoms, and its marks are the means around their 10% and 90% points. Its count includes its share of the bonds, so a formally empty shell has one too.", "Energies are from the Fermi level, and states are counted down to −12 eV, or −17 for Y 4d and S 3p. A shell may have gaps between its marks, so its centre is a mean and needn't be a level. Weight in a distant band can pull a mark far out, and the centre too.", "Densities of states are of both spins, and are converged to about 5%, except beside narrow peaks and in dips. Those at the Fermi level are averaged over about 0.1 eV, so beside a steep edge they take in its tail.", "The rest of the states lies in shells that aren't named, such as most elements' outer s, or in no orbital, as between the atoms. Most metals' empty p shells aren't projected on, so their neighbours' counts and shares take in part of that weight.", "The d shell of Y is wide enough to take in part of the neighbours' states, so its weight in the filled states and at the Fermi level can be too high."], "values": {"filled_shells": {"Y 4d": {"electrons_per_atom": 2.1, "centre_eV": null, "lower_mark_eV": null, "upper_mark_eV": -0.3}, "Ru 4d": {"electrons_per_atom": 7.5, "centre_eV": -1.77, "lower_mark_eV": -2.2, "upper_mark_eV": -1.1}, "S 3p": {"electrons_per_atom": 4.6, "centre_eV": -5.32, "lower_mark_eV": -6.4, "upper_mark_eV": -4.4}}, "states_at_the_fermi_level_per_eV_per_atom": 0.43, "mean_states_per_eV_per_atom_in_ranges_from_the_fermi_level": {"−1.5 to 0 eV": 0.42, "−0.3 to 0 eV": 0.46, "0 to 0.3 eV": 0.45, "0 to 1.5 eV": 0.56}, "shares_at_the_fermi_level_percent": {"Y 4d": 71, "Ru 4d": 10, "S 3p": 6, "the rest": 13}, "states_at_the_fermi_level_per_eV_per_atom_of_its_element": {"Y 4d": 0.57, "Ru 4d": 0.57, "S 3p": 0.066}}, "structure": {"cell": {"a": 3.855, "b": 12.867, "c": 23.615}, "sites": [["Y", "4a", 0, 0.0398, 0], ["Y", "4a", 0, 0.1312, 0.2831], ["Y", "4a", 0, 0.1446, 0.7121], ["Y", "4a", 0, 0.2984, 0.0699], ["Y", "4a", 0, 0.3107, 0.9289], ["Y", "4a", 0, 0.3989, 0.3671], ["Y", "4a", 0, 0.4176, 0.6399], ["Ru", "4a", 0, 0.308, 0.4907], ["S", "4a", 0, 0.0452, 0.3885], ["S", "4a", 0, 0.0567, 0.6076], ["S", "4a", 0, 0.218, 0.1776], ["S", "4a", 0, 0.231, 0.8196], ["S", "4a", 0, 0.4911, 0.2507]], "relaxed_in": "r²SCAN", "starting_structure": "a calculated one from the Alexandria database"}, "ground_state": {"method": "r²SCAN", "program": "our DFT code", "energy_above_hull_meV_per_atom": 4, "magnetic_order": "none"}, "notes_on_the_results": {"notes": ["Part of Y 4d lies far down, among the s bands, which pull its lower mark down to −9.6 eV, and can pull its centre too, which comes out at −3.11 eV, so neither is given as a value.", "Within 1.5 eV of the Fermi level the density of states, per eV and atom and averaged over about 0.1 eV, is highest (0.71) at the upper end of that range. Within 1.5 eV of the Fermi level it is lowest (0.25) at −1.25 eV."]}, "run_times": {"this_property": ["Our DFT code, r²SCAN single point with density of states (26 atoms, 300 k-points, 972-point k-mesh for the density of states): 5.8 min on 16 vCPUs (AMD EPYC)."]}}